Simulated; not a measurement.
{"formula": "MgHfO3", "space_group": "Pnma", "property": "refractive index and optical absorption", "method": {"name": "r²SCAN by independent particles, moved to HSE06's gap, without excitons, local fields, phonons or spin–orbit coupling", "program": "dft", "known_error": "In our tests on 54 crystals with direct gaps over 1.2 eV, it missed the refractive index measured below the gap by 3% on average, while Abbe numbers were about a quarter too high, and absorption near the edge was often only half the measured."}, "notes": ["The onsets share the error of HSE06's gap. In our tests on 19 crystals other than halides to which it gave over 6 eV, HSE06 missed the measured gap, mostly an edge of absorption, by 0.65 eV on average, and was usually too narrow.", "The remaining notes are on the crystal's structure and ground state.", "The gap in r²SCAN is typically 20 to 30% too narrow, by our tests."], "caution": "The crystal's structure or ground state is in some doubt; see the notes after the results.", "values": {"refractive_index_at_long_wavelengths": 1.95, "electronic_permittivity": 3.81, "refractive_index_at_589_nm": 1.98, "refractive_index_at_589_nm_by_polarisation": {"along a": 1.99, "along b": 1.96, "along c": 1.99}, "birefringence_at_long_wavelengths": 0.028, "birefringence_at_589_nm": 0.03, "abbe_number": 45, "onset_of_direct_absorption_at_1_per_μm_eV": 6.18, "onset_above_band_gap_eV": 0.09, "onset_of_direct_absorption_at_10_per_μm_eV": 6.5, "direct_absorption_at_589_nm_per_μm": 0, "efficiency_of_an_ideal_solar_cell_0.5_μm_thick_by_direct_absorption_percent": 0.0}, "structure": {"cell": {"a": 5.463, "b": 7.788, "c": 5.299}, "sites": [["Mg", "4c", 0.0385, 0.25, 0.4973], ["Hf", "4a", 0, 0, 0], ["O", "4c", 0.4188, 0.25, 0.3683], ["O", "8d", 0.1745, 0.5705, 0.3308]], "relaxed_in": "r²SCAN", "starting_structure": "a guess, made by putting other elements into another crystal's structure, and relaxing or resizing it with learned potentials"}, "ground_state": {"method": "r²SCAN", "program": "dft", "energy_above_hull_meV_per_atom": 108, "magnetic_order": "none"}, "notes_on_the_results": {"notes": ["Every transition is moved up by 0.91 eV, which makes the least direct gap 6.09 eV, as in HSE06. That is also its band gap.", "The transition across r²SCAN's least direct gap, at Γ, is allowed: its Kane energy 2|p|²/m is 2.04 eV, as a mean over polarisations (2.0 along a, 4.1 along b and 0.00 along c). That is summed over the 2 transitions within about 0.03 eV of the lowest.", "Some polarisation reaches 1 per μm at 6.13 eV, and at 6.31 eV all of them do, a spread of 0.17 eV. By axis, it is first reached at 6.13 eV along a, 6.15 eV along b and 6.31 eV along c.", "Up to 13 eV, the mean ε₂, smoothed by 0.1 eV, has a peak of 7.3 at 8.1 eV.", "The remaining notes are on the crystal's structure and ground state.", "Another structure of this formula, one from Alexandria in space group R3c, lies 76 meV per atom below the crystal."]}, "run_times": {"this_property": ["HSE06 single point with band energies (20 atoms, 24 k-points, bands at 6 k-points): 20 s on 16 vCPUs (AMD EPYC).", "r²SCAN single point with independent-particle optics (20 atoms, 72 k-points, 36-point k-mesh for the optics, 181 bands, k·p interpolation between the k-points): 73 s on 4 vCPUs (AMD EPYC).", "r²SCAN single point with independent-particle optics (20 atoms, 72 k-points, 1 k-point for the optics, 55 empty bands): 20 s on 4 vCPUs (AMD EPYC).", "Together these used 12 vCPU-minutes."]}}